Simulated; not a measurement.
{"formula": "PdSn3", "space_group": "Cmcm", "property": "electric field gradients and quadrupole couplings", "method": {"name": "r²SCAN", "program": "our DFT code", "known_error": "In our tests on 74 crystals, 83 quadrupole couplings of various elements lay typically 10% from the measured ones, and within 25% four times in five, though small ones can be far off."}, "notes": ["The gradients are for atoms at rest. Vzz is the tensor's principal value of largest size. A coupling is the size of eQVzz/h, for the isotope's tabulated quadrupole moment Q (Stone, IAEA, INDC(NDS)-0833, 2021). A site's number counts its element's sites in the structure's order.", "Spin–orbit coupling is left out, which can move the gradients at and beside Sn. In our tests it moved some heavy elements' by next to nothing, and Bi's in Bi₂Se₃ by over half.", "The gradient at Pd is what is left of large parts that cancel. In our repeats of gradients over 0.3 × 10²¹ V/m² that passed our other checks, our DFT code's and VASP's sizes differed by over a quarter at 3 of 36 sites of Pd and 12 of 55 of Pt.", "The remaining notes are on the crystal's structure and ground state.", "r²SCAN puts grey tin, the reference for Sn, about 0.1 eV per atom too far below white tin, the metal (against the real difference in Mehl et al., arXiv:2010.07168). So a metal's formation energy can be about 0.1 eV too high for each Sn atom, as our fit to measured intermetallics also finds, with a wide scatter. That changes its energy above the hull only where elemental Sn is a competing phase."], "caution": "Some of these results are doubtful; see the notes after them.", "structure": {"cell": {"a": 4.173, "b": 10.446, "c": 8.564}, "sites": [["Pd", "4c", 0, 0.2302, 0.25], ["Sn", "4c", 0, 0.9228, 0.25], ["Sn", "8f", 0, 0.3583, 0.5443]], "relaxed_in": "r²SCAN", "starting_structure": "a calculated one from the Alexandria database"}, "values": {"sites": {"Pd": {"Vzz_1e21_V_per_m2": 1.94, "asymmetry": 0.95, "Vzz_axis": "along b", "isotope": "105Pd", "quadrupole_coupling_size_MHz": 31.0, "highest_NQR_line_MHz": 8.25}, "Sn1": {"Vzz_1e21_V_per_m2": -3.78, "asymmetry": 0.53}, "Sn2": {"Vzz_1e21_V_per_m2": 2.91, "asymmetry": 0.27}}}, "ground_state": {"method": "r²SCAN", "program": "our DFT code", "energy_above_hull_meV_per_atom": 156, "magnetic_order": "none"}, "notes_on_the_results": {"notes": ["By Löwdin's projections, Pd's d orbitals hold 9.34 electrons, and dxy + dx²−y² − (dxz + dyz)/2 − dz² is −0.04, with z along the axis of Vzz. These counts move charge from anions to cations, so they compare only between sites with like neighbours, and to about 0.03 electron. A positive imbalance makes Vzz more positive, but uneven p orbitals, which aren't counted, often outweigh it.", "At Sn1 and Sn2, a coarser mesh of k-points may change the gradient by up to a quarter, or by 0.04 × 10²¹ V/m² where it is small.", "Where the asymmetry is near 1, Vzz's sign and axis say little.", "The remaining notes are on the crystal's structure and ground state.", "Another structure of this formula, a measured one (COD 1536193) in space group Cmce, lies 106 meV per atom below the crystal."]}, "run_times": {"this_property": ["Our DFT code, r²SCAN single point with electric field gradients, 2 runs (8 atoms): 7 s (1,024 k-points) and 22 s (2,160 k-points) on 16 vCPUs.", "Our DFT code, r²SCAN single point (8 atoms, 480 k-points): 37 s on 4 vCPUs (Intel Xeon).", "Together these used 10 vCPU-minutes."]}}